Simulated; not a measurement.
{"formula": "CuAlP2Se6", "space_group": "R3", "property": "point defect", "of": {"defect": "Al vacancy"}, "method": {"name": "r²SCAN+rVV10 supercell at one k-point, searched from several starting structures in PBEsol, corrected for its size, and set against HSE06's band edges", "program": "VASP 6.6.1, with our DFT code for the band edges and the permittivity, and pydefect 0.10.1 for the correction", "known_error": "This sort of defect wasn't checked systematically, but donors' levels deeper than 0.1 eV were 0.4 eV from measured ones on average, and anion vacancies' 0.6 eV; formation energies were 0.5 eV off for Schottky and Frenkel pairs, nearly all in halides, and a like calculation of neutral oxygen vacancies was 0.8 eV off."}, "notes": ["Charges from +3 to −1 were calculated, in a supercell of 50 atoms whose images lie 9.9 Å apart. There, at one mean-value k-point, away from Γ, VASP relaxed twelve defect structures with PBEsol, and then, with r²SCAN+rVV10, the best at each charge that the defect held. A relaxation stops, often at its first step in the second functional, once it is predicted to gain under 4 meV more in the first or 8 meV in the second, and that gain is counted. One that runs out of steps may have up to 50 meV left. The size correction (after Kumagai and Oba) uses a static permittivity of 5.6 to 12.8 by axis.", "The remaining notes are on the crystal's structure and ground state.", "r²SCAN+rVV10 puts Cu's and Ag's filled d levels too high, so such a compound's gap is typically 0.6 to 1.1 eV too narrow, and can close."], "caution": "Some of these results are doubtful; see the notes after them.", "values": {"stable_charges": null, "transition_levels": null, "formation_energy_with_fermi_level_at_valence_band_top_eV": null, "formation_energy_with_fermi_level_in_mid_gap_eV": null}, "structure": {"cell": {"a": 6.299, "c": 20.07}, "sites": [["Cu", "3a", 0, 0, 0], ["Al", "3a", 0, 0, 0.4033], ["P", "3a", 0, 0, 0.6747], ["P", "3a", 0, 0, 0.7848], ["Se", "9b", 0.0105, 0.3477, 0.1454], ["Se", "9b", 0.0252, 0.6497, 0.9774]], "relaxed_in": "r²SCAN+rVV10", "starting_structure": "a calculated one from the Materials Project"}, "ground_state": {"method": "r²SCAN+rVV10", "program": "our DFT code", "energy_above_hull_meV_per_atom": 0, "magnetic_order": "none"}, "notes_on_the_results": {"notes": ["The band edges are HSE06's, by our DFT code, 2.3 eV apart. Aligned by the mean electrostatic potential, HSE06's valence-band top lies 0.41 eV below r²SCAN+rVV10's, and its conduction-band bottom 0.21 eV above r²SCAN+rVV10's, whose gap is 1.65 eV with the supercell's settings. Unless it is said below, a deep level stays put while those edges move, so its depth changes by that edge's shift.", "The defect's levels aren't settled, since at a charge of +3 and +1 the whole cell rearranged. Started from the same rearrangement, the perfect supercell gains nothing that matters in PBEsol, so the rearrangement is the defect's own, and reaches too far for this cell.", "The study goes on without counting those runs of the defect, so none of the numbers below is settled. That leaves no calculated state at a charge of +3 and +1, though one there may be stable. It may lie far lower, so any formation energy below may be far too high, and any charge beyond those that were calculated is a guess. As the Fermi level rises through the gap, the defect's charge goes from 0 to −1. (0/−1) lies 0.57 eV above the valence-band top and 1.69 eV below the conduction-band bottom. At a charge of 0 the hole has a wide orbital made of the band's own states, so that hole's energy is counted from the valence-band top, and moves with it from r²SCAN to HSE06.", "At a charge of 0, with one unpaired electron and 54% of the atoms' spin on one Cu and one Se, one Se atom nearby moves 2.3 Å, into the empty site, and then has 3 Se at 2.39 to 2.89 Å. At a charge of −1, one Se atom nearby moves 2.3 Å, into the empty site, and then has 3 Se at 2.40 to 2.81 Å.", "Formation energy, not settled: 0.98 eV with the Fermi level in mid-gap (1.54 eV at the valence-band top and −0.15 eV at the conduction-band bottom), under the conditions of growth that favour the defect most, with a chemical potential, counted from the element at 0 K, of −2.80 eV for Al, in equilibrium with solid P₂Se₇ (structure by analogy), solid P₂Se₃ (structure by analogy) and solid Cu₂PSe₄ from OQMD. Under the conditions that favour it least, it costs 0.52 eV more. Where the energy is below zero, the defect would form until it had moved the Fermi level.", "At a charge of 0 the defect can capture an electron from the conduction-band bottom, which frees 1.69 eV. Its luminescence isn't settled, since its levels aren't, so these numbers are only for information. The atoms then move, by 5.6 amu^½ Å in mass-weighted distance, and give 0.11 eV to phonons, so the emission peaks at 1.57 eV. By the forces that set off that motion, the phonons' mean energy is 26 meV, and so the Huang–Rhys factor is 4.4. That makes the band 0.13 eV wide at half its height in the cold, and 0.19 eV at 300 K. The two states' parabolas cross 5.4 eV up, which is the classical barrier to capture without light. Any error in HSE06's gap passes into these energies.", "At a charge of +3, +1 and −1 at least one starting structure didn't settle, or rearranged the whole cell, and is left out.", "These further numbers aren't settled. States at a charge of +3 and +1 aren't counted, since the whole cell rearranged. If they are counted, then by r²SCAN+rVV10's own states, at +3, +1, 0 and −1, (+1/0) lies 0.13 eV above the valence-band top, and the uncounted state at a charge of +3 misses being stable by 0.19 eV. A carrier in a wide orbital is counted from its band edge there, and moves with it from r²SCAN to HSE06. The energy of so spread a hole depends on the cell. At its one k-point, the perfect crystal's highest filled level lies 0.08 eV below the valence-band top.", "At a charge of 0 and −1 it has in effect become Se on Al's site beside a vacancy of Se. No barrier to that change was calculated, so a plain vacancy may persist, with other levels. Only the nearest neighbours are listed, so longer bonds may be left out.", "The remaining notes are on the crystal's structure and ground state.", "The crystal's relaxation moved far from the starting structure."]}, "run_times": {"this_property": ["Our DFT code, r²SCAN single point, 2 runs (10 atoms): 11 s (50 k-points) and 23 s (196 k-points) on 4 vCPUs (AMD EPYC).", "Our DFT code, r²SCAN single point with band energies, 4 runs (10 atoms): from 14 s (50 k-points, bands at 25 k-points) to 20 s (50 k-points, bands at 64 k-points) on 4 vCPUs (AMD EPYC), summing to 66 s.", "Our DFT code, HSE06 single point with band energies (10 atoms, 50 k-points, bands at 3 k-points): 74 s on 16 vCPUs (Intel Xeon).", "Our DFT code, r²SCAN DFPT Γ-point phonons, permittivity and Born charges with their ground state (10 atoms, 81 k-points, further k-points of its own for the field's response): 62 s on 16 vCPUs (AMD EPYC).", "pydefect, finite-size charge corrections, 15 runs: 2 to 7 s each on 4 vCPUs, summing to 39 s.", "Its runs, timed or not, include those on the perfect crystal, and any on an element, but not those behind its hull of competing phases."]}}